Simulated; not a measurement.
{"formula": "In5Ga2Sn4", "space_group": "C2/m", "property": "Bader charges", "method": {"name": "r²SCAN, with Bader's analysis of the density", "program": "our DFT code", "known_error": "In our tests on over 100 crystals, our DFT code's and VASP's mean charges of an element differed by 0.01 e in the median, and by about 0.3 e at most, in perchlorates, where our DFT code's match a calculation with all the electrons."}, "notes": ["A Bader charge is not an oxidation state: in a salt it's usually smaller, and in an alloy it also counts how the atoms share the space.", "Our own script averages the atoms' charges, and gives any maximum of the density on a bond between two like atoms of a non-metal or metalloid to those atoms.", "Electrons between the atoms, as in an electride, count as an atom's unless the density has a maximum there.", "The values leave out spin–orbit coupling.", "The remaining notes are on the crystal's structure and ground state.", "r²SCAN puts grey tin, the reference for Sn, about 0.1 eV per atom too far below white tin, the metal (against the real difference in Mehl et al., arXiv:2010.07168). So a metal's formation energy can be about 0.1 eV too high for each Sn atom, as our fit to measured intermetallics also finds, with a wide scatter. That changes its energy above the hull only where elemental Sn is a competing phase."], "structure": {"cell": {"a": 19.847, "b": 3.241, "c": 9.012, "beta": 102.26}, "sites": [["In", "2a", 0, 0, 0], ["In", "4i", 0.3173, 0, 0.0909], ["In", "4i", 0.3734, 0, 0.7979], ["Ga", "4i", 0.0868, 0, 0.456], ["Sn", "4i", 0.2222, 0, 0.6306], ["Sn", "4i", 0.4656, 0, 0.3038]], "relaxed_in": "r²SCAN", "starting_structure": "a calculated one from the Alexandria database"}, "values": {"mean_charges_e": {"In": 0.07, "Ga": -0.09, "Sn": -0.05}, "mean_basin_volumes_Å3": {"In": 26.4, "Ga": 20.5, "Sn": 27.5}}, "ground_state": {"method": "r²SCAN", "program": "our DFT code", "energy_above_hull_meV_per_atom": 94, "magnetic_order": "none"}, "run_times": {"this_property": ["Our DFT code, r²SCAN single point with Bader charges (11 atoms, 320 k-points): 9 s on 16 vCPUs (AMD EPYC)."]}}